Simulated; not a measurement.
{"formula": "SrLa3Ti4O12", "space_group": "P1", "property": "effective masses", "method": {"name": "r²SCAN+U without spin–orbit coupling or phonons, as the bare bands' conductivity masses, averaged over each edge's carriers at 300 K", "program": "The DFT code and BoltzTraP2 26.3.1"}, "notes": ["A carrier's mass is the harmonic mean over directions.", "The distance to the next band is the least at one k-point, among the states within 0.1 eV of the edge.", "The moments are held in their order, which a real crystal may have lost at 300 K. Another order, even of nearly the same energy, can halve or double a heavy mass.", "These masses can depend strongly on the U, and with the same U two codes differed by a quarter in one of our tests. Real carriers in such a crystal may hop as small polarons, which are left out.", "The remaining notes are on the crystal's structure and ground state.", "r²SCAN+U can choose the wrong magnetic order, or give one to a crystal that really has none.", "A U can give moments to a compound with one d electron that really has none, as it does the metal SrVO₃, and VO₂, whose ions really pair.", "With a U, an order of the d orbitals can distort a crystal far more than it really does."], "caution": "Some of these results are doubtful; see the notes after them.", "values": {"electron_mass_mₑ": 2.1, "electron_masses_by_direction_mₑ": {"at 4° from c": 1.2, "at 5° from [1−10]": 2.0, "at 2° from [110]": 6.8}, "electron_density_of_states_mass_mₑ": 2.3, "effective_density_of_conduction_states_at_300_K_per_cm3": 8.6e+19, "distance_to_the_next_conduction_band_of_its_spin_eV": 0.05, "hole_mass_mₑ": 6.5, "hole_masses_by_direction_mₑ": {"normal to the ab plane": 4.8, "at 9° from [110]": 7.0, "at 10° from [1−10]": 9.4}, "hole_density_of_states_mass_mₑ": 11, "effective_density_of_valence_states_at_300_K_per_cm3": 8.7e+20, "distance_to_the_next_valence_band_of_its_spin_eV": 0.0}, "structure": {"cell": {"a": 5.608, "b": 5.622, "c": 7.898, "alpha": 90.18, "beta": 90.48, "gamma": 90.02}, "sites": [["Sr", "1a", 0, 0, 0], ["La", "1a", 0.4329, 0.5018, 0.5006], ["La", "1a", 0.5039, 0.5147, 0.0009], ["La", "1a", 0.9306, 0.0129, 0.4998], ["Ti", "1a", 0.4671, 0.0056, 0.2491], ["Ti", "1a", 0.4674, 0.006, 0.7519], ["Ti", "1a", 0.9681, 0.5077, 0.2485], ["Ti", "1a", 0.9684, 0.5078, 0.7529], ["O", "1a", 0.1733, 0.2248, 0.2917], ["O", "1a", 0.1812, 0.2342, 0.704], ["O", "1a", 0.2519, 0.7126, 0.7866], ["O", "1a", 0.2677, 0.7164, 0.216], ["O", "1a", 0.4649, 0.0842, 0.9939], ["O", "1a", 0.4749, 0.9333, 0.5054], ["O", "1a", 0.674, 0.2901, 0.2894], ["O", "1a", 0.6921, 0.2926, 0.7051], ["O", "1a", 0.751, 0.7743, 0.7833], ["O", "1a", 0.7588, 0.784, 0.2187], ["O", "1a", 0.9558, 0.4417, 0.9918], ["O", "1a", 0.9833, 0.5854, 0.5059]], "relaxed_in": "r²SCAN+U (U = 1.4 eV on Ti)", "starting_structure": "a guess, made by putting other elements into another crystal's structure, and relaxing or resizing it with learned potentials"}, "ground_state": {"method": "r²SCAN+U", "program": "dft", "energy_above_hull_meV_per_atom": 0, "magnetic_order": "antiferromagnetic", "kind_of_order_is_decided_in_this_method": false}, "notes_on_the_results": {"notes": ["The gap of these bands, 0.92 eV, is well under HSE06's, 1.57, but HSE06 can overstate the gaps of such compounds, so either may be the nearer.", "The magnetic cell is twice as large as the crystal's primitive cell. That folds the bands, so the next band can be the same one, brought from another wavevector.", "The remaining notes are on the crystal's structure and ground state.", "The crystal's relaxation began in space group P2 with 20 atoms in the primitive cell, and didn't keep that symmetry.", "Against the structure on which the magnetic orders were first compared, the lowest one's relaxation shifts atoms by up to 0.29 Å."], "on_the_method": {"known_error": "We have no test on magnets or on bands as narrow as its holes', whose masses depend strongly on the functional and the U, and whose real carriers often hop as small polarons."}}, "run_times": {"this_property": ["r²SCAN+U single point with band energies, 5 runs (40 atoms, 96 k-points, spin-polarised): from 2.9 min (bands at 56 k-points) to 9.7 min (bands at 268 k-points) on 16 vCPUs (AMD EPYC), summing to 36 min.", "BoltzTraP2, band interpolation and Boltzmann transport (40 atoms, 20 bands, 585 irreducible k-points): 14 s on 4 vCPUs (AMD EPYC).", "Together these used 9.5 vCPU-hours."]}}